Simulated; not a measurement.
{"material": "amorphous SiO₂/largely crystalline HfO₂ with an oxide layer of 75% La and 25% Sn", "family": "dipole layers between amorphous silica and largely crystalline hafnia", "design": {"dopant": "Sn", "codopant": "La", "share": 75}, "added_cations_1e14_per_cm2": {"La": 5.44, "Sn": 1.81}, "method": "Learned potentials made this structure. NEP89 quenched the two films, and PET-MAD relaxed them, and then, with every mass set to 25 u, melted the middle of the stack at 5000 K, held it at 3200 K for 4.5 ps, cooled it to 1400 K in 9 ps and then to 100 K, and relaxed it. r²SCAN at 500 eV (PAW, Γ point, dipole correction) then relaxed it for up to 12 steps, towards 0.12 eV/Å. Atoms tagged 0 stayed where the potentials put them, and those tagged 2 moved as one body. The undoped stacks' and crystalline oxides' values were calculated beforehand in the DFT code, with the same PAW files. A threshold shift is the vacuum step of a blank, which is the same stack with a layer of HfO₂, less this stack's.", "check_against_measurements": "This method missed its check: for six elements, differences between mean shifts were 0.32 V off, where 0.25 was allowed and predicting no change gives 0.44. That supports a large change's direction, and not its size. The other quantities are unchecked. No measured shift was compared for Sn.", "limits": "There is no silicon channel, gate metal or fixed charge, and the layer was put at the interface by hand. The potentials have no explicit long-range electrostatics. PET-MAD's energies favour large dipoles more than r²SCAN's do, so it probably exaggerates differences between layers. The slab's free faces can set its gap. The melt's height is fixed by an assumed volume for each oxide, which the added thickness mostly repeats.", "note": "This is one small glass. Its step scatters from glass to glass by 0.6 to 1.2 V, depending on the layer, so only the mean of many is a prediction. A state's shares are as the DFT code divides it among the atoms, and another division would give other shares.", "zero_of_the_shifts": "The blank only adds HfO₂ to HfO₂, which should shift nothing, yet its vacuum step lies 0.26 ± 0.05 V from that of the stack with no layer, for an unknown cause. So the zero of these shifts is unsure by about that much, and those from the blank were mostly more negative than the measured ones.", "threshold_shift_of_all_cells_V": {"mean": -0.511, "standard_error": 0.065, "cells": 123, "mean_from_the_stack_with_no_layer": -0.237}, "r2SCAN": {"vacuum_step_hafnia_less_silica_eV": -1.937, "slab_gap_eV": 3.997, "highest_filled_state_shares": {"Si": 0.05, "O": 0.95, "Hf": 0.0, "La": 0.01, "Sn": 0.0}, "lowest_empty_state_shares": {"Si": 0.02, "O": 0.57, "Hf": 0.12, "La": 0.14, "Sn": 0.15}, "threshold_shift_V": 0.464, "largest_force_left_eV_per_angstrom": 0.114, "dopants": {"La": {"effective_coordination_number": 5.45, "oxygen_bond_angstrom": 2.443, "share_of_its_oxygens_on_Si": 0.48, "share_of_its_oxygens_on_Hf": 0.52}, "Sn": {"effective_coordination_number": 4.69, "oxygen_bond_angstrom": 2.006, "share_of_its_oxygens_on_Si": 0.6, "share_of_its_oxygens_on_Hf": 0.3}}, "Si_O_Si_bridges": 40, "oxygens_on_one_Si": 16, "O_O_bonds": 0}, "structure_from_the_learned_potentials": {"cell_angstrom": [10.5, 10.5, 30.0], "elements": "Si Si O O O O O Si O O Si O O O Si O O O Si O O Si Si O O O O Si O O O O Si O Si O Si O Si O O O O O Si O Si Si Si O O Si Si O O O O O O Si O O O O O Si O Si Si O Si O O O O Hf O Hf Hf Hf O O O O O O Hf Hf Hf O O O Hf Hf Hf O O O O O Hf O O O O Hf Hf O O Hf O Hf O O O Hf Hf O O O Hf Hf O O Hf O Hf Hf O Hf O Hf O O O O O O O O O O O O O O La O O O O La La O O Sn O La Sn La La O O O O", "tags": "000111010100000011001001000110110001111011011111100000000101101100010110222122122112112112122112112122221111222212121212121111222122111111112222111111111111111111111", "positions_angstrom": [[7.484, 8.54, 6.433], [7.099, 0.85, 6.421], [1.597, 6.34, 6.09], [6.108, 0.626, 12.968], [5.207, 5.526, 12.221], [8.132, 1.338, 11.429], [4.735, 9.194, 9.099], [0.978, 10.32, 12.354], [6.748, 2.186, 5.555], [0.852, 0.6, 10.937], [2.865, 2.581, 6.558], [6.34, 3.605, 7.665], [8.898, 7.745, 6.479], [1.711, 3.65, 6.121], [1.023, 4.974, 6.732], [5.766, 0.5, 7.321], [3.174, 7.38, 12.542], [8.536, 6.55, 12.877], [5.43, 6.338, 6.196], [4.28, 2.982, 5.918], [6.279, 3.245, 12.056], [6.027, 9.98, 8.571], [9.657, 0.68, 8.251], [10.216, 2.88, 11.557], [5.428, 6.012, 7.811], [2.886, 7.628, 8.047], [1.308, 4.886, 8.334], [4.617, 6.862, 13.021], [1.75, 6.576, 10.347], [9.919, 5.189, 6.54], [6.614, 0.119, 9.911], [0.815, 6.395, 12.682], [6.574, 5.019, 8.448], [10.076, 2.051, 9.046], [5.82, 3.424, 6.124], [1.858, 2.924, 10.302], [7.023, 1.834, 12.522], [4.593, 6.361, 14.562], [1.74, 7.455, 11.731], [6.456, 7.503, 5.767], [3.976, 1.26, 10.372], [9.978, 5.45, 10.677], [7.07, 8.876, 7.981], [2.387, 0.126, 13.129], [5.488, 4.347, 11.124], [6.556, 4.896, 10.046], [9.888, 5.732, 12.339], [5.035, 2.584, 16.057], [8.088, 10.413, 10.598], [3.097, 2.569, 8.157], [2.08, 8.963, 5.961], [1.762, 10.338, 6.792], [2.645, 7.499, 6.443], [8.332, 1.097, 7.441], [2.472, 10.2, 8.235], [7.482, 9.965, 5.621], [10.321, 6.966, 8.491], [2.721, 8.809, 10.512], [4.007, 6.961, 5.753], [0.582, 5.889, 9.492], [5.25, 3.767, 14.959], [2.395, 1.121, 6.037], [9.202, 10.182, 9.438], [4.229, 3.847, 10.299], [0.201, 0.15, 7.121], [9.241, 6.435, 7.37], [7.943, 5.784, 8.061], [0.493, 2.101, 10.412], [3.154, 8.936, 8.969], [8.108, 9.195, 11.586], [3.333, 2.574, 9.757], [5.884, 4.93, 5.469], [5.634, 4.164, 22.515], [5.636, 7.665, 22.508], [8.161, 0.671, 22.709], [8.118, 5.778, 18.026], [8.158, 7.669, 22.706], [4.377, 0.664, 24.092], [2.848, 2.685, 18.916], [9.627, 4.167, 24.104], [2.907, 7.661, 22.699], [7.259, 7.36, 18.908], [1.499, 5.859, 20.843], [0.386, 0.677, 22.511], [10.3, 0.383, 13.376], [6.442, 5.861, 20.927], [4.378, 4.162, 24.098], [5.803, 0.571, 20.4], [1.061, 7.168, 16.704], [5.667, 2.416, 24.472], [5.639, 8.088, 12.858], [0.383, 4.165, 22.521], [9.627, 7.668, 24.093], [4.725, 5.396, 16.252], [0.183, 4.231, 20.397], [3.228, 2.41, 24.527], [1.512, 9.42, 20.846], [4.243, 1.206, 15.682], [0.419, 9.419, 24.455], [4.108, 7.372, 19.571], [1.795, 9.415, 22.988], [0.385, 7.663, 22.51], [2.911, 0.668, 22.702], [3.228, 9.412, 24.513], [1.749, 2.616, 20.762], [0.55, 0.755, 20.364], [5.738, 3.996, 20.352], [1.363, 4.375, 18.638], [8.477, 5.923, 24.526], [9.63, 0.669, 24.096], [5.638, 0.675, 22.513], [1.791, 2.415, 23.001], [3.129, 6.226, 17.195], [5.666, 9.416, 24.46], [9.586, 4.461, 13.394], [7.043, 5.917, 22.997], [0.557, 3.784, 16.613], [8.158, 4.168, 22.718], [4.461, 9.623, 20.448], [3.228, 5.918, 24.524], [5.935, 7.747, 20.346], [7.046, 9.419, 22.996], [2.155, 0.676, 19.083], [6.739, 9.402, 15.607], [2.957, 9.284, 19.225], [6.917, 4.181, 18.78], [4.376, 7.662, 24.087], [1.791, 5.912, 23.0], [8.48, 9.418, 24.524], [2.717, 6.015, 19.227], [0.417, 5.919, 24.472], [7.043, 2.419, 23.003], [9.72, 6.928, 17.445], [6.705, 5.715, 16.413], [7.013, 9.392, 20.928], [6.432, 1.936, 16.579], [6.925, 2.343, 20.84], [9.84, 2.451, 19.905], [1.85, 2.312, 17.172], [9.718, 10.156, 19.489], [8.479, 2.417, 24.531], [5.667, 5.916, 24.464], [0.419, 2.414, 24.475], [2.907, 4.164, 22.715], [1.014, 5.428, 15.734], [0.35, 2.421, 15.114], [4.357, 10.066, 11.794], [9.171, 3.964, 17.207], [9.313, 5.514, 19.797], [4.613, 2.086, 19.719], [0.78, 8.741, 12.125], [7.759, 8.808, 13.682], [1.914, 0.452, 15.536], [4.253, 3.513, 17.183], [7.926, 2.418, 13.785], [5.622, 10.421, 16.779], [3.891, 4.488, 19.697], [9.986, 7.958, 20.078], [9.906, 2.409, 13.392], [8.08, 2.147, 18.401], [7.311, 4.823, 14.063], [1.56, 7.764, 18.671], [3.897, 9.661, 17.484], [1.135, 8.864, 15.816], [6.538, 0.244, 18.565]]}, "structure_after_r2SCAN": {"cell_angstrom": [10.5, 10.5, 30.0], "elements": "Si Si O O O O O Si O O Si O O O Si O O O Si O O Si Si O O O O Si O O O O Si O Si O Si O Si O O O O O Si O Si Si Si O O Si Si O O O O O O Si O O O O O Si O Si Si O Si O O O O Hf O Hf Hf Hf O O O O O O Hf Hf Hf O O O Hf Hf Hf O O O O O Hf O O O O Hf Hf O O Hf O Hf O O O Hf Hf O O O Hf Hf O O Hf O Hf Hf O Hf O Hf O O O O O O O O O O O O O O La O O O O La La O O Sn O La Sn La La O O O O", "tags": "000111010100000011001001000110110001111011011111100000000101101100010110222122122112112112122112112122221111222212121212121111222122111111112222111111111111111111111", "positions_angstrom": [[7.484, 8.54, 6.433], [7.099, 0.85, 6.421], [1.597, 6.34, 6.09], [6.21, 0.551, 12.96], [5.277, 5.448, 12.209], [8.206, 1.259, 11.404], [4.735, 9.194, 9.099], [1.019, 10.283, 12.326], [6.748, 2.186, 5.555], [0.845, 0.557, 10.911], [2.865, 2.581, 6.558], [6.34, 3.605, 7.665], [8.898, 7.745, 6.479], [1.711, 3.65, 6.121], [1.023, 4.974, 6.732], [5.766, 0.5, 7.321], [3.255, 7.306, 12.514], [8.636, 6.496, 12.846], [5.43, 6.338, 6.196], [4.28, 2.982, 5.918], [6.313, 3.144, 11.996], [6.027, 9.98, 8.571], [9.657, 0.68, 8.251], [10.235, 2.849, 11.55], [5.428, 6.012, 7.811], [2.886, 7.628, 8.047], [1.308, 4.886, 8.334], [4.71, 6.809, 12.973], [1.779, 6.57, 10.317], [9.919, 5.189, 6.54], [6.636, 0.105, 9.908], [0.91, 6.351, 12.666], [6.574, 5.019, 8.448], [10.076, 2.051, 9.046], [5.82, 3.424, 6.124], [1.881, 2.874, 10.315], [7.098, 1.771, 12.487], [4.754, 6.322, 14.522], [1.814, 7.431, 11.708], [6.456, 7.503, 5.767], [4.027, 1.242, 10.341], [10.034, 5.408, 10.673], [7.07, 8.876, 7.981], [2.445, 0.11, 13.064], [5.524, 4.275, 11.1], [6.586, 4.851, 10.038], [9.994, 5.681, 12.327], [5.229, 2.499, 15.979], [8.125, 10.355, 10.551], [3.097, 2.569, 8.157], [2.08, 8.963, 5.961], [1.762, 10.338, 6.792], [2.645, 7.499, 6.443], [8.332, 1.097, 7.441], [2.472, 10.2, 8.235], [7.482, 9.965, 5.621], [10.321, 6.966, 8.491], [2.743, 8.788, 10.52], [4.007, 6.961, 5.753], [0.599, 5.889, 9.479], [5.385, 3.693, 14.883], [2.395, 1.121, 6.037], [9.232, 10.138, 9.394], [4.231, 3.832, 10.297], [0.201, 0.15, 7.121], [9.241, 6.435, 7.37], [7.943, 5.784, 8.061], [0.507, 2.069, 10.402], [3.154, 8.936, 8.969], [8.148, 9.097, 11.477], [3.353, 2.55, 9.749], [5.884, 4.93, 5.469], [5.867, 4.058, 22.396], [5.87, 7.559, 22.389], [8.395, 0.565, 22.59], [8.358, 5.657, 17.916], [8.392, 7.563, 22.587], [4.611, 0.558, 23.973], [3.092, 2.596, 18.801], [9.86, 4.061, 23.985], [3.141, 7.555, 22.58], [7.561, 7.264, 18.846], [1.746, 5.75, 20.748], [0.62, 0.571, 22.391], [10.338, 0.327, 13.357], [6.674, 5.755, 20.812], [4.612, 4.056, 23.978], [6.031, 0.465, 20.283], [1.311, 7.073, 16.608], [5.901, 2.31, 24.353], [5.724, 8.033, 12.787], [0.616, 4.059, 22.402], [9.861, 7.562, 23.974], [4.914, 5.314, 16.176], [0.427, 4.146, 20.286], [3.461, 2.304, 24.407], [1.732, 9.334, 20.727], [4.428, 1.127, 15.605], [0.652, 9.313, 24.336], [4.364, 7.272, 19.437], [2.029, 9.309, 22.868], [0.618, 7.557, 22.391], [3.145, 0.562, 22.582], [3.462, 9.306, 24.394], [1.991, 2.511, 20.653], [0.801, 0.666, 20.238], [5.976, 3.886, 20.237], [1.605, 4.287, 18.537], [8.711, 5.817, 24.406], [9.864, 0.562, 23.976], [5.871, 0.569, 22.394], [2.025, 2.309, 22.881], [3.329, 6.126, 17.114], [5.9, 9.31, 24.34], [9.708, 4.423, 13.405], [7.277, 5.811, 22.878], [0.785, 3.72, 16.522], [8.392, 4.062, 22.599], [4.69, 9.521, 20.338], [3.462, 5.811, 24.404], [6.178, 7.643, 20.232], [7.279, 9.313, 22.877], [2.396, 0.581, 18.954], [6.915, 9.281, 15.564], [3.185, 9.18, 19.119], [7.168, 4.077, 18.685], [4.609, 7.556, 23.968], [2.024, 5.806, 22.881], [8.713, 9.312, 24.405], [2.956, 5.92, 19.14], [0.651, 5.813, 24.352], [7.277, 2.312, 22.883], [9.967, 6.829, 17.364], [6.898, 5.621, 16.341], [7.259, 9.288, 20.811], [6.63, 1.844, 16.481], [7.163, 2.228, 20.721], [10.086, 2.364, 19.812], [2.081, 2.242, 17.06], [9.968, 10.123, 19.294], [8.713, 2.311, 24.412], [5.9, 5.81, 24.345], [0.653, 2.308, 24.355], [3.141, 4.058, 22.596], [1.265, 5.338, 15.626], [0.496, 2.347, 15.06], [4.45, 10.031, 11.739], [9.403, 3.884, 17.135], [9.559, 5.422, 19.695], [4.853, 1.98, 19.605], [0.84, 8.698, 12.135], [7.892, 8.754, 13.586], [2.092, 0.387, 15.456], [4.479, 3.414, 17.134], [8.005, 2.388, 13.728], [5.819, 10.35, 16.69], [4.131, 4.395, 19.609], [10.138, 7.89, 19.883], [9.992, 2.362, 13.383], [8.34, 2.024, 18.306], [7.412, 4.799, 13.952], [1.787, 7.664, 18.58], [4.124, 9.556, 17.385], [1.385, 8.772, 15.745], [6.772, 0.132, 18.455]]}, "run_times": ["melt and quench of 2 cells with the learned potential PET-MAD, 64 runs (165 atoms): 2,073 to 5,273 s each on 4 vCPUs (AMD EPYC, Intel Xeon).", "r²SCAN relaxation, 128 runs (165 atoms): 131 to 2,076 s each on 16 vCPUs (AMD EPYC, Intel Xeon).", "HSE06 single point, 4 runs (165 atoms): 405 to 463 s each on 16 vCPUs (AMD EPYC)."]}